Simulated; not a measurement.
{"formula": "CsSbF4", "space_group": "Pbam", "property": "point defect", "of": {"defect": "Sn on Sb's site", "site": ["Sb", "4h", 0.2129, 0.499, 0.5]}, "method": {"name": "r²SCAN supercell at one k-point, searched from several starting structures in PBEsol, corrected for its size, and set against HSE06's band edges", "program": "VASP 6.6.1, with our DFT code for the band edges and the permittivity, and pydefect 0.10.1 for the correction"}, "notes": ["Charges from +1 to −1 were calculated, in a supercell of 96 atoms whose images lie 11.5 Å apart. There, at one mean-value k-point, away from Γ, VASP relaxed nine defect structures with PBEsol, and then, with r²SCAN, the best at each charge that the defect held. A relaxation stops, often at its first step in the second functional, once it is predicted to gain under 4 meV more in the first or 8 meV in the second, and that gain is counted. One that runs out of steps may have up to 50 meV left. The size correction (after Kumagai and Oba) uses a static permittivity of 7.0 to 15.1 by axis. Of two sites it is on the one that is lowest at a charge of −1, by 0.01 eV in PBEsol. Its other charges were started only there, and on another site its levels may differ.", "The band edges are HSE06's, by our DFT code, 5.8 eV apart. Aligned by the mean electrostatic potential, HSE06's valence-band top lies 0.54 eV below r²SCAN's, and its conduction-band bottom 0.23 eV above r²SCAN's, whose gap is 5.07 eV with the supercell's settings. These values leave out spin–orbit coupling, which narrows the ground state's gap by 0.06 eV. Unless it is said below, a deep level stays put while those edges move, so its depth changes by that edge's shift.", "Only the nearest neighbours are listed, so longer bonds may be left out.", "The remaining notes are on the crystal's structure and ground state.", "The gap of a halide in r²SCAN is typically 25 to 35% too narrow, by our tests."], "caution": "Some of these results are doubtful; see the notes after them.", "values": {"stable_charges": null, "transition_levels": null, "formation_energy_with_fermi_level_at_valence_band_top_eV": null, "formation_energy_with_fermi_level_in_mid_gap_eV": null}, "structure": {"cell": {"a": 9.619, "b": 15.702, "c": 6.342}, "sites": [["Cs", "4g", 0.0914, 0.1155, 0], ["Cs", "4h", 0.1384, 0.7624, 0.5], ["Sb", "4g", 0.0292, 0.3712, 0], ["Sb", "4h", 0.2129, 0.499, 0.5], ["F", "4g", 0.112, 0.7182, 0], ["F", "4h", 0.1627, 0.0966, 0.5], ["F", "8i", 0.1106, 0.2949, 0.2236], ["F", "8i", 0.1237, 0.5857, 0.2442], ["F", "8i", 0.1596, 0.9524, 0.2796]], "relaxed_in": "r²SCAN", "starting_structure": "a measured one from the Crystallography Open Database"}, "ground_state": {"method": "r²SCAN", "program": "our DFT code", "energy_above_hull_meV_per_atom": 0, "magnetic_order": "none"}, "notes_on_the_results": {"notes": ["The defect's levels aren't settled, since at a charge of +1 a run didn't finish or didn't settle.", "The study goes on without counting those runs of the defect, so none of the numbers below is settled. As the Fermi level rises through the gap, the defect's charge goes from +1 to −1. (+1/−1) lies 2.45 eV above the valence-band top and 3.39 eV below the conduction-band bottom. It takes more than one electron at once, but there the charge 0 lies 0.02 eV higher, so near that a negative U isn't shown. A missing state could only deepen the acceptor level.", "At a charge of −1, it has 3 F at 2.07 to 2.11 Å, where Sb had 5 F at 1.94 to 2.28 Å (of which 2 F are now 2.61 Å away). At a charge of +1, it has 5 F at 1.93 to 1.96 Å, where Sb had 5 F at 1.94 to 2.28 Å, and lies 0.6 Å off the site.", "Formation energy, not settled: 1.16 eV with the Fermi level in mid-gap (−0.82 eV at the valence-band top and −1.76 eV at the conduction-band bottom), under the conditions of growth that favour the defect most, with chemical potentials, counted from the elements at 0 K, of −0.94 eV for Sn and 0.00 eV for Sb, in equilibrium with elemental Sb, solid CsSb₂F₇ from the Materials Project and solid Cs₂SnF₆ from the Materials Project. Where the energy is below zero, the defect would form until it had moved the Fermi level.", "At a charge of 0 the defect can capture an electron from the conduction-band bottom, which frees 3.41 eV. Its luminescence isn't settled, since its levels aren't, so these numbers are only for information. The atoms then move, by 5.6 amu^½ Å in mass-weighted distance, and give 1.85 eV to phonons, so the emission peaks at 1.56 eV. Of that relaxation, 0.47 eV is the correction for the cell's size, mostly for the ions' polarisation beyond it. The motion and its forces are only those within the cell. By the forces that set off that motion, the phonons' mean energy is 44 meV, and so the Huang–Rhys factor is 42. That makes the band 0.67 eV wide at half its height in the cold, and 0.81 eV at 300 K. The two states' parabolas cross 0.33 eV up, which is the classical barrier to capture without light. Any error in HSE06's gap passes into these energies. This capture is at the level (0/−1), 2.43 eV above the valence-band top and 3.41 eV below the conduction-band bottom. That isn't among the levels above, since the state at a charge of 0 misses being stable by 0.02 eV where it comes nearest. In that state, with one unpaired electron and 52% of the atoms' spin on one Sn, it has 5 F at 2.00 to 2.16 Å, where Sb had 5 F at 1.94 to 2.28 Å.", "At a charge of +1 at least one starting structure didn't settle, or rearranged the whole cell, and is left out."], "on_the_method": {"known_error": "Twenty donors' levels were 0.15 eV from measured ones on average, but the seven deeper than 0.1 eV were 0.4 off and the worst 1.4; formation energies were 0.5 eV off for Schottky and Frenkel pairs, nearly all in halides, and a like calculation of neutral oxygen vacancies was 0.8 eV off."}}, "run_times": {"this_property": ["Our DFT code, r²SCAN single point (48 atoms, 12 k-points): 34 s on 4 vCPUs (Intel Xeon).", "Our DFT code, HSE06 single point with band energies (48 atoms, 6 k-points, bands at 3 k-points): 5.5 min on 32 vCPUs (Intel Xeon).", "Our DFT code, r²SCAN single point with band energies (48 atoms, 30 k-points, bands at 4 k-points): 24 s on 16 vCPUs (Intel Xeon).", "Our DFT code, r²SCAN DFPT Γ-point phonons, permittivity and Born charges with their ground state (48 atoms, 12 k-points, further k-points of its own for the field's response): 5.9 min on 16 vCPUs (Intel Xeon).", "pydefect, finite-size charge corrections, 9 runs: 2 to 3 s each on 4 vCPUs, summing to 23 s.", "Its runs, timed or not, include those on the perfect crystal, and any on an element, but not those behind its hull of competing phases."]}}